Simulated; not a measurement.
{"material": "amorphous SiO₂/largely crystalline HfO₂ with an oxide layer of 50% Mg and 50% Po, at 10.9×10¹⁴ cations/cm²", "family": "thinner and thicker dipole layers between amorphous silica and largely crystalline hafnia", "design": {"dopant": "Mg", "codopant": "Po", "share": 50, "cations": 12}, "added_cations_1e14_per_cm2": {"Mg": 5.44, "Po": 5.44}, "method": "Learned potentials made this structure. NEP89 quenched the two films, and PET-MAD relaxed them, and then, with every mass set to 25 u, melted the middle of the stack at 5000 K, held it at 3200 K for 4.5 ps, cooled it to 1400 K in 9 ps and then to 100 K, and relaxed it. r²SCAN at 500 eV (PAW, Γ point, dipole correction) then relaxed it for up to 12 steps, towards 0.12 eV/Å. Atoms tagged 0 stayed where the potentials put them, and those tagged 2 moved as one body. The undoped stacks' and crystalline oxides' values were calculated beforehand in the DFT code, with the same PAW files. A threshold shift is the vacuum step of a blank, which is the same stack with a layer of HfO₂, less this stack's. The blank's layer has as many cations as this one. What HSE06 adds to the blank is taken from a blank with eight. No cell was tested for whether bonds still join the silica to the hafnia.", "check_against_measurements": "At this dose the method failed its check. With La, Al and Y, mean shifts from the blank were 0.37 V off, where predicting no shift gives 0.29, though the three came out in the measured order. From the stack with no layer, which wasn't the check's zero, they were 0.20 V off. The measured values were interpolated or scaled from other doses, and the other elements and quantities are unchecked at this one. Measured with Mg alone, in other stacks: −0.2 V (Ritzenthaler et al., ICICDT 2015) and −0.5 V (Sato et al., VLSI Symposium 2008), both at unknown doses. No measured shift was compared for Po.", "limits": "There is no silicon channel, gate metal or fixed charge, and the layer was put at the interface by hand. The potentials have no explicit long-range electrostatics. PET-MAD's energies favour large dipoles more than r²SCAN's do, so it probably exaggerates differences between layers. The slab's free faces can set its gap. The melt's height is fixed by an assumed volume for each oxide, which the added thickness mostly repeats.", "note": "This is one small glass. Its step scatters from glass to glass by 0.6 to 1.2 V, depending on the layer, so only the mean of many is a prediction. A state's shares are as the DFT code divides it among the atoms, and another division would give other shares.", "zero_of_the_shifts": "The blank only adds HfO₂ to HfO₂, which should shift nothing, yet its vacuum step lies 0.41 ± 0.05 V from that of the stack with no layer, for an unknown cause. So the zero of these shifts is unsure by about that much, and those from the blank were mostly more negative than the measured ones.", "threshold_shift_of_all_cells_V": {"mean": -0.661, "standard_error": 0.072, "cells": 127, "mean_from_the_stack_with_no_layer": -0.252}, "r2SCAN": {"vacuum_step_hafnia_less_silica_eV": -1.002, "slab_gap_eV": 2.989, "highest_filled_state_shares": {"Si": 0.02, "O": 0.85, "Hf": 0.01, "Po": 0.12, "Mg": 0.01}, "lowest_empty_state_shares": {"Si": 0.02, "O": 0.49, "Hf": 0.02, "Po": 0.46, "Mg": 0.01}, "threshold_shift_V": -0.514, "largest_force_left_eV_per_angstrom": 0.393, "dopants": {"Mg": {"effective_coordination_number": 4.57, "oxygen_bond_angstrom": 2.061, "share_of_its_oxygens_on_Si": 0.52, "share_of_its_oxygens_on_Hf": 0.43}, "Po": {"effective_coordination_number": 3.93, "oxygen_bond_angstrom": 2.112, "share_of_its_oxygens_on_Si": 0.5, "share_of_its_oxygens_on_Hf": 0.27}}, "Si_O_Si_bridges": 39, "oxygens_on_one_Si": 18, "O_O_bonds": 0}, "structure_from_the_learned_potentials": {"cell_angstrom": [10.5, 10.5, 30.0], "elements": "Si Si O O O Si O Si Si O O Si O O Si O O O O O O Si O O Si Si Si Si O O O Si O O O O Si O Si O O O O O Si O O O Si O O Si O Si O O Si O O O Si O Si O O O O O Si O Si O Hf O Hf O O O O O O O O O Hf Hf Hf Hf O O O O O O O Hf Hf Hf O O O O O Hf Hf O O O O Hf O Hf O O O Hf O Hf Hf O Hf O O Hf O O O O Hf Hf Hf O Hf O O O O O Hf O Hf O O O O O O Po O Mg Po O Mg O O Po Mg O O Mg Mg O Po O O O Po Po Mg O O O O O", "tags": "110100111011100001001011010000100110001000000011011111000101111100111011111111111121212121222112112221222221222212122122121212212121112121111222111111111111111111111111111111", "positions_angstrom": [[9.251, 6.634, 14.907], [5.833, 7.606, 9.552], [6.332, 1.3, 5.204], [5.932, 6.341, 13.447], [5.314, 8.679, 8.411], [4.929, 1.329, 6.058], [4.765, 1.824, 11.888], [8.536, 4.388, 10.464], [3.327, 9.638, 13.657], [9.841, 3.925, 6.931], [8.805, 2.99, 11.283], [7.176, 2.449, 16.794], [1.108, 3.82, 11.437], [1.359, 10.039, 5.45], [8.41, 9.022, 7.398], [3.289, 8.158, 5.631], [5.456, 6.79, 6.427], [7.441, 5.284, 11.226], [3.045, 9.826, 7.643], [9.927, 9.384, 6.969], [4.567, 6.63, 10.037], [8.284, 3.799, 7.392], [2.592, 1.867, 10.42], [9.446, 10.333, 16.029], [10.483, 0.13, 6.096], [10.235, 7.853, 12.461], [7.74, 1.018, 5.978], [6.879, 6.454, 7.122], [4.402, 2.863, 6.138], [0.426, 1.409, 6.966], [0.168, 1.286, 11.005], [3.821, 6.833, 6.41], [3.861, 0.31, 5.367], [0.752, 2.377, 15.795], [0.258, 6.957, 15.632], [8.003, 7.577, 6.793], [0.567, 2.962, 7.357], [3.082, 6.84, 7.888], [1.109, 2.494, 10.449], [7.867, 2.301, 6.965], [8.279, 9.181, 8.99], [9.19, 0.723, 5.224], [6.716, 6.516, 8.741], [3.444, 5.372, 5.783], [4.472, 10.071, 8.417], [1.948, 3.514, 6.783], [8.206, 0.23, 11.18], [4.299, 10.49, 9.958], [2.856, 9.693, 6.013], [9.092, 7.174, 13.416], [9.879, 5.292, 10.263], [3.446, 5.843, 9.087], [6.654, 8.4, 10.73], [9.204, 1.448, 11.704], [8.104, 3.951, 8.984], [0.556, 2.949, 8.975], [3.469, 4.04, 6.733], [0.409, 9.01, 13.317], [7.447, 10.14, 6.76], [0.0, 0.149, 18.893], [2.261, 2.353, 16.36], [3.001, 10.366, 12.238], [0.844, 5.372, 10.949], [0.758, 6.627, 11.984], [3.98, 4.497, 8.238], [5.157, 0.792, 7.591], [2.132, 5.613, 9.97], [2.633, 3.703, 17.196], [3.671, 0.894, 11.158], [7.414, 4.981, 6.697], [8.123, 9.192, 10.585], [9.364, 8.371, 11.187], [7.622, 6.323, 20.675], [5.914, 5.86, 16.488], [7.542, 1.007, 20.757], [2.212, 1.065, 17.402], [7.648, 10.152, 19.19], [6.792, 3.345, 12.844], [6.203, 8.815, 17.173], [0.587, 7.999, 19.219], [5.829, 5.194, 21.013], [9.353, 2.51, 21.068], [2.349, 9.457, 24.788], [5.958, 7.739, 21.056], [2.347, 2.772, 23.262], [2.409, 3.783, 19.395], [5.846, 8.021, 23.268], [9.347, 9.108, 19.608], [4.097, 6.618, 22.782], [5.756, 2.425, 21.203], [9.349, 9.453, 24.792], [7.597, 9.14, 22.975], [2.346, 1.396, 24.734], [4.05, 2.473, 19.274], [4.759, 10.11, 14.279], [4.099, 0.107, 24.359], [2.491, 8.873, 19.258], [9.074, 3.683, 19.217], [2.348, 6.647, 24.737], [0.598, 9.14, 22.972], [0.6, 6.619, 22.781], [2.24, 10.113, 14.873], [0.597, 3.89, 22.969], [5.847, 2.773, 23.262], [7.598, 0.106, 24.36], [2.345, 4.205, 24.789], [7.596, 6.62, 22.781], [1.263, 5.456, 18.662], [4.096, 1.369, 22.778], [7.598, 5.356, 24.361], [0.6, 1.368, 22.776], [9.348, 2.772, 23.262], [9.354, 7.711, 21.154], [5.849, 4.201, 24.791], [4.178, 4.979, 19.018], [4.097, 5.356, 24.363], [7.599, 1.368, 22.778], [5.926, 8.974, 19.321], [0.598, 5.356, 24.36], [9.348, 6.643, 24.735], [0.502, 1.247, 20.579], [4.098, 3.891, 22.974], [2.399, 7.726, 21.065], [9.348, 8.022, 23.266], [4.201, 10.199, 18.906], [4.101, 9.143, 22.971], [9.348, 1.392, 24.731], [9.484, 5.236, 20.564], [2.349, 8.023, 23.265], [4.025, 1.043, 20.638], [0.598, 0.107, 24.358], [2.351, 5.192, 20.879], [4.141, 6.324, 20.663], [2.517, 8.802, 17.169], [5.847, 9.45, 24.796], [3.365, 6.249, 15.817], [9.348, 4.203, 24.789], [2.258, 2.469, 21.085], [5.775, 3.68, 19.553], [7.37, 4.986, 19.091], [0.665, 6.436, 20.561], [5.849, 1.391, 24.729], [7.598, 3.891, 22.972], [5.845, 6.642, 24.737], [9.346, 5.226, 17.687], [9.357, 10.437, 21.122], [7.457, 2.46, 19.429], [5.568, 4.84, 12.163], [9.358, 1.48, 13.321], [7.574, 6.299, 17.472], [5.391, 2.154, 13.934], [4.462, 3.94, 13.817], [8.577, 3.345, 13.954], [8.726, 2.588, 17.351], [4.191, 7.702, 19.194], [5.061, 7.148, 15.169], [10.259, 1.26, 17.261], [3.565, 1.968, 15.472], [5.949, 3.303, 17.459], [0.15, 0.174, 14.326], [1.962, 7.915, 15.341], [2.23, 10.459, 20.543], [0.542, 5.064, 16.66], [5.77, 10.417, 20.837], [0.52, 2.806, 19.064], [9.301, 5.004, 14.9], [7.493, 9.689, 15.791], [3.743, 10.411, 16.58], [4.382, 4.732, 16.95], [6.69, 0.861, 16.765], [7.224, 2.838, 15.228], [3.244, 8.027, 13.786], [8.193, 7.404, 15.881], [7.736, 7.612, 19.085]]}, "structure_after_r2SCAN": {"cell_angstrom": [10.5, 10.5, 30.0], "elements": "Si Si O O O Si O Si Si O O Si O O Si O O O O O O Si O O Si Si Si Si O O O Si O O O O Si O Si O O O O O Si O O O Si O O Si O Si O O Si O O O Si O Si O O O O O Si O Si O Hf O Hf O O O O O O O O O Hf Hf Hf Hf O O O O O O O Hf Hf Hf O O O O O Hf Hf O O O O Hf O Hf O O O Hf O Hf Hf O Hf O O Hf O O O O Hf Hf Hf O Hf O O O O O Hf O Hf O O O O O O Po O Mg Po O Mg O O Po Mg O O Mg Mg O Po O O O Po Po Mg O O O O O", "tags": "110100111011100001001011010000100110001000000011011111000101111100111011111111111121212121222112112221222221222212122122121212212121112121111222111111111111111111111111111111", "positions_angstrom": [[9.022, 6.196, 14.838], [5.782, 7.567, 9.539], [6.332, 1.3, 5.204], [5.75, 6.026, 13.539], [5.314, 8.679, 8.411], [4.929, 1.329, 6.058], [4.541, 1.73, 11.866], [8.432, 4.302, 10.506], [3.296, 9.248, 13.602], [9.841, 3.925, 6.931], [8.674, 2.885, 11.296], [6.922, 1.774, 16.673], [1.095, 3.685, 11.423], [1.359, 10.039, 5.45], [8.41, 9.022, 7.398], [3.289, 8.158, 5.631], [5.456, 6.79, 6.427], [7.266, 5.123, 11.246], [3.045, 9.826, 7.643], [9.927, 9.384, 6.969], [4.524, 6.594, 10.032], [8.284, 3.799, 7.392], [2.435, 1.606, 10.394], [9.082, 9.768, 15.874], [10.483, 0.13, 6.096], [10.076, 7.61, 12.497], [7.74, 1.018, 5.978], [6.879, 6.454, 7.122], [4.402, 2.863, 6.138], [0.426, 1.409, 6.966], [0.015, 1.194, 10.906], [3.821, 6.833, 6.41], [3.861, 0.31, 5.367], [0.496, 1.532, 15.55], [-0.008, 6.55, 15.598], [8.003, 7.577, 6.793], [0.567, 2.962, 7.357], [3.082, 6.84, 7.888], [1.025, 2.37, 10.42], [7.867, 2.301, 6.965], [8.279, 9.181, 8.99], [9.19, 0.723, 5.224], [6.716, 6.516, 8.741], [3.444, 5.372, 5.783], [4.472, 10.071, 8.417], [1.948, 3.514, 6.783], [8.062, 0.141, 11.145], [4.292, 10.4, 9.968], [2.856, 9.693, 6.013], [8.925, 6.87, 13.379], [9.793, 5.191, 10.368], [3.4, 5.823, 9.085], [6.61, 8.322, 10.73], [9.078, 1.334, 11.644], [8.104, 3.951, 8.984], [0.556, 2.949, 8.975], [3.469, 4.04, 6.733], [0.25, 8.665, 13.494], [7.447, 10.14, 6.76], [-0.282, -0.598, 18.714], [1.97, 1.685, 16.183], [3.0, 10.09, 12.221], [0.798, 5.241, 10.958], [0.687, 6.47, 12.025], [3.98, 4.497, 8.238], [5.157, 0.792, 7.591], [2.067, 5.55, 9.957], [2.18, 3.059, 17.046], [3.547, 0.699, 11.151], [7.414, 4.981, 6.697], [8.061, 9.106, 10.575], [9.282, 8.295, 11.258], [7.313, 5.57, 20.497], [5.56, 5.224, 16.456], [7.238, 0.254, 20.573], [2.001, 0.463, 17.293], [7.348, 9.413, 19.002], [6.616, 3.066, 12.854], [5.802, 8.233, 16.996], [0.284, 7.273, 19.028], [5.522, 4.427, 20.829], [9.042, 1.734, 20.882], [2.037, 8.64, 24.614], [5.647, 6.954, 20.873], [2.034, 1.956, 23.088], [2.11, 3.023, 19.248], [5.534, 7.205, 23.094], [9.038, 8.361, 19.423], [3.785, 5.802, 22.608], [5.45, 1.64, 21.014], [9.036, 8.636, 24.618], [7.284, 8.324, 22.801], [2.034, 0.58, 24.56], [3.751, 1.729, 19.101], [4.741, 9.611, 14.267], [3.787, -0.709, 24.185], [2.175, 8.133, 19.055], [8.796, 2.949, 19.07], [2.035, 5.831, 24.563], [0.285, 8.324, 22.798], [0.288, 5.803, 22.607], [2.197, 9.75, 14.78], [0.285, 3.074, 22.795], [5.535, 1.957, 23.088], [7.286, -0.71, 24.186], [2.033, 3.389, 24.615], [7.283, 5.804, 22.607], [1.07, 4.849, 18.531], [3.784, 0.553, 22.604], [7.285, 4.54, 24.187], [0.287, 0.552, 22.602], [9.035, 1.956, 23.088], [9.041, 6.948, 20.963], [5.536, 3.385, 24.617], [3.862, 4.222, 18.844], [3.784, 4.54, 24.189], [7.286, 0.552, 22.604], [5.63, 8.218, 19.163], [0.286, 4.54, 24.186], [9.035, 5.827, 24.561], [0.204, 0.475, 20.414], [3.785, 3.074, 22.8], [2.093, 6.96, 20.871], [9.035, 7.206, 23.092], [3.914, 9.485, 18.749], [3.788, 8.326, 22.797], [9.035, 0.576, 24.557], [9.205, 4.49, 20.39], [2.036, 7.207, 23.091], [3.732, 0.29, 20.479], [0.286, -0.709, 24.184], [2.04, 4.408, 20.738], [3.821, 5.563, 20.478], [2.357, 8.209, 16.932], [5.534, 8.634, 24.622], [2.923, 5.497, 15.702], [9.036, 3.387, 24.615], [1.958, 1.678, 20.908], [5.476, 2.937, 19.388], [7.102, 4.236, 18.916], [0.368, 5.706, 20.416], [5.536, 0.574, 24.555], [7.286, 3.074, 22.798], [5.532, 5.826, 24.563], [9.164, 4.54, 17.521], [9.059, 9.667, 20.939], [7.155, 1.715, 19.245], [5.452, 4.586, 12.202], [9.234, 1.261, 13.246], [7.327, 5.532, 17.303], [5.152, 1.863, 13.905], [4.337, 3.684, 13.916], [8.349, 2.972, 13.935], [8.465, 1.917, 17.211], [3.873, 6.971, 19.012], [4.593, 6.529, 15.27], [9.976, 0.589, 17.155], [3.372, 1.561, 15.382], [5.662, 2.613, 17.288], [-0.085, -0.02, 14.317], [1.47, 7.784, 14.97], [1.931, 9.686, 20.352], [0.424, 4.66, 16.583], [5.473, 9.636, 20.672], [0.224, 2.076, 18.899], [9.068, 4.591, 14.735], [7.162, 9.067, 15.617], [3.584, 9.855, 16.554], [4.06, 3.961, 16.744], [6.399, 0.213, 16.613], [7.016, 2.22, 15.121], [3.038, 7.651, 13.663], [7.901, 6.845, 15.828], [7.41, 6.872, 18.897]]}, "run_times": ["melt and quench of 2 cells with the learned potential PET-MAD, 64 runs (174 atoms): 2,159 to 5,844 s each on 4 vCPUs (AMD EPYC, Intel Xeon).", "r²SCAN relaxation, 128 runs (174 atoms): 508 to 2,954 s each on 16 vCPUs (AMD EPYC, Intel Xeon).", "HSE06 single point, 4 runs (174 atoms): 959 to 1,443 s each on 16 vCPUs (AMD EPYC)."]}